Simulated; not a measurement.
{"formula": "NiRhP", "space_group": "P-62m", "property": "plasma frequency and Fermi velocity", "method": {"name": "r²SCAN", "program": "The DFT code and BoltzTraP2 26.3.1", "known_error": "In our tests on 28 metals, its plasma frequencies missed the measured ones by 13% in the median and were mostly too high, most of all in the magnets Fe and FeSn, at 1.7 and 2.6 times the measured."}, "notes": ["BoltzTraP2 interpolated the bands from 160 irreducible k-points. The sums over the Fermi surface are at 300 K, without spin–orbit coupling. The plasma frequency is Drude's, unscreened. All electrons are taken to have one mean free path λ, which isn't calculated. Correlations that make electrons heavier are left out.", "The remaining notes are on the crystal's structure and ground state.", "A real form can lie above another if it is made at high pressure or temperature. DFT can also misrank two forms, as r²SCAN puts rutile above anatase, and hcp Co above bcc."], "caution": "The crystal's structure or ground state is in some doubt; see the notes after the results.", "structure": {"cell": {"a": 5.925, "c": 3.502}, "sites": [["Ni", "3f", 0.2589, 0, 0], ["Rh", "3g", 0.6101, 0, 0.5], ["P", "1b", 0, 0, 0.5], ["P", "2c", "1/3", "2/3", 0]], "relaxed_in": "r²SCAN", "starting_structure": "a calculated one from the Materials Project"}, "values": {"plasma_frequency_eV": 3.03, "rms_fermi_velocity_1e5_m_per_s": 3.11, "resistivity_times_mean_free_path_1e-16_ohm_m2": 18.2, "lowest_plasma_frequency_eV": 2.9, "highest_plasma_frequency_eV": 3.1, "resistivity_times_mean_free_path_along_best_axis_1e-16_ohm_m2": 18.0, "resistivity_times_mean_free_path_along_worst_axis_1e-16_ohm_m2": 18.6}, "ground_state": {"method": "r²SCAN", "program": "dft", "energy_above_hull_meV_per_atom": 71, "magnetic_order": "none"}, "notes_on_the_results": {"notes": ["The plasma frequency is 3.10 eV in the ab plane and 2.90 along c, with a root mean square of 3.03.", "The resistivity times λ is 18.0 × 10⁻¹⁶ Ω m² in the ab plane and 18.6 along c, with a harmonic mean of 18.2.", "The remaining notes are on the crystal's structure and ground state.", "The crystal lies 71 meV per atom above another structure of this formula, one from the Materials Project in space group P4/nmm."]}, "run_times": {"this_property": ["r²SCAN single point with band energies, 2 runs (9 atoms, 539 k-points): 14 s (bands at 70 k-points) and 23 s (bands at 160 k-points) on 4 vCPUs.", "r²SCAN single point with band energies (9 atoms, 539 k-points, bands at 320 k-points): 16 s on 16 vCPUs (AMD EPYC).", "BoltzTraP2, band interpolation and Boltzmann transport, 2 runs (9 atoms, 5 bands): 3 s (70 irreducible k-points) and 3 s (160 irreducible k-points) on 4 vCPUs (AMD EPYC).", "Together these used 7.1 vCPU-minutes."]}}